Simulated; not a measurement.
{"formula": "CsTe2O6", "space_group": "R-3m", "property": "electric field gradients and quadrupole couplings", "method": {"name": "r²SCAN", "program": "dft", "known_error": "In our tests on 74 crystals, 83 quadrupole couplings of various elements lay typically 10% from the measured ones, and within 25% four times in five, though small ones can be far off."}, "notes": ["The gradients are for atoms at rest. Vzz is the tensor's principal value of largest size. A coupling is the size of eQVzz/h, for the isotope's tabulated quadrupole moment Q (Stone, IAEA, INDC(NDS)-0833, 2021). A site's number counts its element's sites in the structure's order.", "Spin–orbit coupling is left out, which can move the gradients at and beside Te. In our tests it moved some heavy elements' by next to nothing, and Bi's in Bi₂Se₃ by over half."], "values": {"sites": {"Cs": {"Vzz_1e21_V_per_m2": -0.87, "asymmetry": 0.0, "isotope": "133Cs", "quadrupole_coupling_size_MHz": 0.072, "highest_NQR_line_MHz": 0.015}, "Te1": {"Vzz_1e21_V_per_m2": -7.71, "asymmetry": 0.0}, "Te2": {"Vzz_1e21_V_per_m2": -13.6, "asymmetry": 0.38}, "O1": {"Vzz_1e21_V_per_m2": 15.2, "asymmetry": 0.43, "Vzz_axis": "at right angles to c", "isotope": "17O", "quadrupole_coupling_size_MHz": 9.41, "highest_NQR_line_MHz": 2.73}, "O2": {"Vzz_1e21_V_per_m2": 15.4, "asymmetry": 0.28, "Vzz_axis": "at 13° to its shortest bond (to Te)", "isotope": "17O", "quadrupole_coupling_size_MHz": 9.54, "highest_NQR_line_MHz": 2.82}}}, "structure": {"cell": {"a": 7.317, "c": 18.374}, "sites": [["Cs", "6c", 0, 0, 0.3772], ["Te", "3a", 0, 0, 0], ["Te", "9d", 0.5, 0, 0.5], ["O", "18h", 0.1299, 0.8701, 0.1851], ["O", "18h", 0.1363, 0.8637, 0.9348]], "relaxed_in": "r²SCAN", "starting_structure": "a measured one from the Crystallography Open Database"}, "ground_state": {"method": "r²SCAN", "program": "dft", "energy_above_hull_meV_per_atom": 0, "magnetic_order": "none"}, "notes_on_the_results": {"notes": ["By Löwdin's projections, O1's p orbital along the axis of Vzz holds 1.43 electrons, and the two across it 1.82 each on average; O2's p orbital along the axis of Vzz holds 1.41 electrons, and the two across it 1.81 each on average. These counts move charge from anions to cations, so they compare only between sites with like neighbours, and to about 0.03 electron. In our tests such counts followed large changes of a gradient, but not always those of about 10%.", "The remaining notes are on the crystal's structure and ground state.", "At its size, the gap in r²SCAN is typically 20 to 40% too narrow, by our tests, and can be under half the real one."]}, "run_times": {"this_property": ["r²SCAN single point with electric field gradients (18 atoms, 5×5×5 k-mesh): 11 s on 4 vCPUs (AMD EPYC).", "r²SCAN single point (18 atoms, 5×5×5 k-mesh): 15 s on 4 vCPUs (AMD EPYC).", "Together these used 1.7 vCPU-minutes."]}}